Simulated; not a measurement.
{"formula": "Na9Sn4", "space_group": "P6_3/mmc", "property": "Mössbauer parameters", "of": {"nucleus": "119Sn"}, "method": {"name": "r²SCAN", "program": "dft", "known_error": "In our tests its isomer shifts missed 27 measured ones by 0.12 mm/s on average, and its splittings were typically a quarter off, and too large for tin(II)."}, "notes": ["The parameters are for atoms at rest. Velocities are for the γ ray of 23.87 keV. The splitting has the sign of eQVzz, for the excited level's tabulated quadrupole moment Q of −132 mb (Stone, IAEA, INDC(NDS)-0833, 2021). A site's number counts its element's sites in the structure's order.", "The isomer shift is against CaSnO₃ or SnO₂, from the density at the nucleus by a straight line that is fitted to the measured shifts of 27 sites. How well it ranks similar crystals hasn't been tested.", "Spin–orbit coupling is left out, which can move the gradients at and beside Sn. In our tests it moved some heavy elements' by next to nothing, and Bi's in Bi₂Se₃ by over half."], "structure": {"cell": {"a": 5.39, "c": 28.88}, "sites": [["Na", "2c", "1/3", "2/3", 0.25], ["Na", "4e", 0, 0, 0.1802], ["Na", "4f", "1/3", "2/3", 0.0179], ["Na", "4f", "1/3", "2/3", 0.1339], ["Na", "4f", "1/3", "2/3", 0.5927], ["Sn", "4e", 0, 0, 0.0511], ["Sn", "4f", "1/3", "2/3", 0.7013]], "relaxed_in": "r²SCAN", "starting_structure": "a measured one from the Crystallography Open Database"}, "values": {"sites": {"Sn1": {"isomer_shift_mm_per_s": 2.16, "quadrupole_splitting_mm_per_s": -0.35, "Vzz_1e21_V_per_m2": 4.22, "asymmetry": 0.0, "Vzz_axis": "along c (towards a neighbouring Sn)"}, "Sn2": {"isomer_shift_mm_per_s": 2.11, "quadrupole_splitting_mm_per_s": 0.08, "Vzz_1e21_V_per_m2": -0.92, "asymmetry": 0.05, "Vzz_axis": "along c (along its bonds to Na and Sn)"}}, "mean_isomer_shift_mm_per_s": 2.14}, "ground_state": {"method": "r²SCAN", "program": "dft", "energy_above_hull_meV_per_atom": 0, "magnetic_order": "none"}, "notes_on_the_results": {"notes": ["At Sn2, a coarser mesh of k-points changes the quadrupole splitting by 0.01 mm/s.", "By Löwdin's projections, Sn1's valence shell holds 1.65 s and 3.51 p electrons, of which the p orbital along the axis of Vzz holds 1.01 electrons, and the two across it 1.25 each on average; Sn2's valence shell holds 1.61 s and 3.50 p electrons, of which the p orbital along the axis of Vzz holds 1.04 electrons, and the two across it 1.23 each on average. These counts move charge from anions to cations, so they compare only between sites with like neighbours, and to about 0.03 electron. In our tests such counts followed large changes of a gradient, but not always those of about 10%. In a few test crystals an s electron was worth about +3.6 mm/s of shift, and a p electron −0.4.", "The remaining notes are on the crystal's structure and ground state.", "The crystal's relaxation began in space group Cmcm with 26 atoms in the primitive cell, and ended within 0.03 Å of the higher symmetry of space group P6_3/mmc."]}, "run_times": {"this_property": ["r²SCAN single point with electric field gradients, 2 runs (26 atoms): 20 s (96 k-points) and 24 s (200 k-points) on 16 vCPUs (Intel Xeon).", "r²SCAN single point (26 atoms, 120 k-points): 73 s on 16 vCPUs (Intel Xeon).", "Together these used 31 vCPU-minutes."]}}